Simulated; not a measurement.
{"formula": "NaLi2BO3", "space_group": "P2_1/c", "property": "Bader charges", "method": {"name": "r²SCAN, with Bader's analysis of the density", "program": "our DFT code", "known_error": "In our tests on over 100 crystals, our DFT code's and VASP's mean charges of an element differed by 0.01 e in the median, and by about 0.3 e at most, in perchlorates, where our DFT code's match a calculation with all the electrons."}, "notes": ["A Bader charge is not an oxidation state: in a salt it's usually smaller, and in an alloy it also counts how the atoms share the space.", "Our own script averages the atoms' charges, and gives any maximum of the density on a bond between two like atoms of a non-metal or metalloid to those atoms.", "The remaining notes are on the crystal's structure and ground state.", "The gap in r²SCAN is typically 20 to 30% too narrow, by our tests."], "values": {"mean_charges_e": {"Na": 0.87, "Li": 0.89, "B": 2.39, "O": -1.68}, "mean_basin_volumes_Å3": {"Na": 8.4, "Li": 2.9, "B": 1.7, "O": 17.2}}, "structure": {"cell": {"a": 4.898, "b": 12.005, "c": 9.538, "beta": 105.84}, "sites": [["Na", "4e", 0.028, 0.1961, 0.3222], ["Na", "4e", 0.3495, 0.6213, 0.6132], ["Li", "4e", 0.185, 0.148, 0.058], ["Li", "4e", 0.223, 0.1534, 0.6432], ["Li", "4e", 0.2414, 0.5038, 0.9803], ["Li", "4e", 0.4773, 0.6023, 0.2027], ["B", "4e", 0.0452, 0.0228, 0.7804], ["B", "4e", 0.3612, 0.7111, 0.9232], ["O", "4e", 0.1072, 0.7412, 0.9474], ["O", "4e", 0.1378, 0.5077, 0.1595], ["O", "4e", 0.1753, 0.0352, 0.1916], ["O", "4e", 0.1653, 0.1154, 0.8585], ["O", "4e", 0.4661, 0.7353, 0.3195], ["O", "4e", 0.4758, 0.1261, 0.4962]], "relaxed_in": "r²SCAN", "starting_structure": "a measured one from the Crystallography Open Database"}, "ground_state": {"method": "r²SCAN", "program": "our DFT code", "energy_above_hull_meV_per_atom": 0, "magnetic_order": "none"}, "run_times": {"this_property": ["Our DFT code, r²SCAN single point with Bader charges (56 atoms, 84 k-points): 28 s on 16 vCPUs (AMD EPYC)."]}}